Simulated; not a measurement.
{"formula": "YPdCuSi2", "space_group": "I-4m2", "property": "plasma frequency and Fermi velocity", "method": {"name": "r²SCAN", "program": "The DFT code and BoltzTraP2 26.3.1", "known_error": "In our tests on 28 metals, its plasma frequencies missed the measured ones by 13% in the median and were mostly too high, most of all in the magnets Fe and FeSn, at 1.7 and 2.6 times the measured."}, "notes": ["BoltzTraP2 interpolated the bands from 264 irreducible k-points. The sums over the Fermi surface are at 300 K, without spin–orbit coupling. The plasma frequency is Drude's, unscreened. All electrons are taken to have one mean free path λ, which isn't calculated. Correlations that make electrons heavier are left out."], "values": {"plasma_frequency_eV": 5.57, "rms_fermi_velocity_1e5_m_per_s": 7.81, "resistivity_times_mean_free_path_1e-16_ohm_m2": 12.7, "lowest_plasma_frequency_eV": 5.05, "highest_plasma_frequency_eV": 6.48, "resistivity_times_mean_free_path_along_best_axis_1e-16_ohm_m2": 9.31, "resistivity_times_mean_free_path_along_worst_axis_1e-16_ohm_m2": 15.6}, "structure": {"cell": {"a": 4.034, "c": 10.02}, "sites": [["Y", "2a", 0, 0, 0], ["Pd", "2c", 0, 0.5, 0.25], ["Cu", "2d", 0, 0.5, 0.75], ["Si", "4e", 0, 0, 0.3835]], "relaxed_in": "r²SCAN", "starting_structure": "a calculated one from the Open Quantum Materials Database"}, "ground_state": {"method": "r²SCAN", "program": "dft", "energy_above_hull_meV_per_atom": 0, "magnetic_order": "none"}, "notes_on_the_results": {"notes": ["The plasma frequency is 5.05 eV in the ab plane and 6.48 along c, with a root mean square of 5.57. On their own k-mesh, these sums have 0.32 states per eV and atom at the Fermi level.", "The resistivity times λ is 15.6 × 10⁻¹⁶ Ω m² in the ab plane and 9.31 along c, with a harmonic mean of 12.7."]}, "run_times": {"this_property": ["r²SCAN single point with band energies, 3 runs (5 atoms, 576 k-points): from 11 s (bands at 89 k-points) to 20 s (bands at 320 k-points) on 4 vCPUs (AMD EPYC), summing to 50 s.", "BoltzTraP2, band interpolation and Boltzmann transport, 2 runs (5 atoms, 3 bands): 9 s (264 irreducible k-points) and 10 s (89 irreducible k-points) on 4 vCPUs (Intel Xeon).", "Together these used 4.6 vCPU-minutes."]}}